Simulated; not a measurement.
{"formula": "BaAu2As2", "space_group": "C2/m", "property": "electric field gradients and quadrupole couplings", "method": {"name": "r²SCAN", "program": "dft", "known_error": "These runs use's own PAW data, which differ from the ground state's."}, "notes": ["The gradients are for atoms at rest. Vzz is the tensor's principal value of largest size. A coupling is the size of eQVzz/h, for the isotope's tabulated quadrupole moment Q (Stone, IAEA, INDC(NDS)-0833, 2021). A site's number counts its element's sites in the structure's order.", "Spin–orbit coupling is left out, which can move the gradients at and beside Au. In our tests it moved some heavy elements' by next to nothing, and Bi's in Bi₂Se₃ by over half."], "caution": "Some of these results are doubtful; see the notes after them.", "values": {"sites": {"Ba": {"Vzz_1e21_V_per_m2": -2.22, "asymmetry": 0.6, "isotope": "137Ba", "quadrupole_coupling_size_MHz": 12.7, "highest_NQR_line_MHz": 6.7}, "Au1": {"Vzz_1e21_V_per_m2": -43.0, "asymmetry": 0.54, "Vzz_axis": "towards a neighbouring As", "isotope": "197Au", "quadrupole_coupling_size_MHz": 569, "highest_NQR_line_MHz": 298}, "Au2": {"Vzz_1e21_V_per_m2": -7.99, "asymmetry": 0.14, "Vzz_axis": "at 31° to its shortest bond (to As)", "isotope": "197Au", "quadrupole_coupling_size_MHz": 106, "highest_NQR_line_MHz": 53.0}, "As1": {"Vzz_1e21_V_per_m2": -14.3, "asymmetry": 0.05, "isotope": "75As", "quadrupole_coupling_size_MHz": 108, "highest_NQR_line_MHz": 54.0}, "As2": {"Vzz_1e21_V_per_m2": 10.3, "asymmetry": 0.12, "isotope": "75As", "quadrupole_coupling_size_MHz": 77.2, "highest_NQR_line_MHz": 38.7}}}, "structure": {"cell": {"a": 6.794, "b": 6.753, "c": 10.809, "beta": 100.22}, "sites": [["Ba", "4i", 0.1708, 0, 0.2534], ["Au", "4e", 0.25, 0.25, 0], ["Au", "4i", 0.2695, 0, 0.6079], ["As", "4h", 0, 0.2604, 0.5], ["As", "4i", 0.3544, 0, 0.8528]], "relaxed_in": "r²SCAN", "starting_structure": "a calculated one from the Alexandria database"}, "ground_state": {"method": "r²SCAN", "program": "dft", "energy_above_hull_meV_per_atom": 74, "magnetic_order": "none"}, "notes_on_the_results": {"notes": ["By Löwdin's projections in the DFT code, Au1's d orbitals hold 9.66 electrons, and dxy + dx²−y² − (dxz + dyz)/2 − dz² is +0.16, with z along the axis of Vzz; Au2's d orbitals hold 9.56 electrons, and dxy + dx²−y² − (dxz + dyz)/2 − dz² is −0.01, with z along the axis of Vzz. These counts move charge from anions to cations, so they compare only between sites with like neighbours, and to about 0.03 electron. A positive imbalance makes Vzz more positive, but uneven p orbitals, which aren't counted, often outweigh it.", "The gradient at Au1 and Au2 is less sure than the known error says. Those of linear gold(I) were 11 to 38% too small, and those of square-planar gold(III) up to 1.9 mm/s off, most of all where the measured one is near zero.", "At Ba, As1 and As2, a coarser mesh of k-points may change the gradient by up to a quarter, or by 0.04 × 10²¹ V/m² where it is small.", "The remaining notes are on the crystal's structure and ground state.", "Another structure of this formula, one built by analogy in space group P2_1/m, lies 19 meV per atom below the crystal."]}, "run_times": {"this_property": ["r²SCAN single point with electric field gradients (10 atoms, 1,734 k-points): 79 s on 16 vCPUs (Intel Xeon).", "r²SCAN single point with electric field gradients on a coarser k-mesh as a check (10 atoms, 845 k-points): 81 s on 16 vCPUs (Intel Xeon).", "r²SCAN single point (10 atoms, 384 k-points): 24 s on 16 vCPUs (Intel Xeon).", "Together these used 49 vCPU-minutes."]}}